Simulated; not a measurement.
{"formula": "Ti6PdPt", "space_group": "Pm-3", "property": "Bader charges", "method": {"name": "r²SCAN, with Bader's analysis of the density", "program": "our DFT code", "known_error": "In our tests on over 100 crystals, our DFT code's and VASP's mean charges of an element differed by 0.01 e in the median, and by about 0.3 e at most, in perchlorates, where our DFT code's match a calculation with all the electrons."}, "notes": ["A Bader charge is not an oxidation state: in a salt it's usually smaller, and in an alloy it also counts how the atoms share the space.", "Our own script averages the atoms' charges, and gives any maximum of the density on a bond between two like atoms of a non-metal or metalloid to those atoms.", "Electrons between the atoms, as in an electride, count as an atom's unless the density has a maximum there.", "The values leave out spin–orbit coupling."], "caution": "The crystal's structure or ground state is in some doubt; see the notes after the results.", "structure": {"cell": {"a": 5.044}, "sites": [["Ti", "6f", 0.2507, 0, 0.5], ["Pd", "1a", 0, 0, 0], ["Pt", "1b", 0.5, 0.5, 0.5]], "relaxed_in": "r²SCAN", "starting_structure": "a calculated one from the Open Quantum Materials Database"}, "values": {"mean_charges_e": {"Ti": 0.85, "Pd": -2.34, "Pt": -2.79}, "mean_basin_volumes_Å3": {"Ti": 12.5, "Pd": 25.4, "Pt": 27.9}}, "ground_state": {"method": "r²SCAN", "program": "our DFT code", "energy_above_hull_meV_per_atom": 2, "magnetic_order": "ferrimagnetic", "kind_of_order_is_decided_in_this_method": false}, "notes_on_the_results": {"notes": ["The remaining notes are on the crystal's structure and ground state.", "The magnetic order is undecided, since the lowest states are too close to rank with confidence. DFT often gives a metal weak moments that the real one lacks, so this one's may not be real."]}, "run_times": {"this_property": ["Our DFT code, r²SCAN single point with Bader charges (8 atoms, 686 k-points, spin-polarised): 32 s on 16 vCPUs (AMD EPYC)."]}}